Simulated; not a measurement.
{"formula": "CuIn3P2Te2", "space_group": "P-4m2", "property": "point defect", "of": {"defect": "Mg on In's site", "site": ["In", "1d", 0, 0, 0.5]}, "method": {"name": "r²SCAN+rVV10 supercell at one k-point, searched from several starting structures in PBEsol, corrected for its size, and set against HSE06's band edges", "program": "VASP 6.6.1, with our DFT code for the band edges and the permittivity, and pydefect 0.10.1 for the correction", "known_error": "Twenty-four acceptors' levels were 0.26 eV from measured ones on average, and mostly too deep; formation energies were 0.5 eV off for Schottky and Frenkel pairs, nearly all in halides, and a like calculation of neutral oxygen vacancies was 0.8 eV off."}, "notes": ["Only the nearest neighbours are listed, so longer bonds may be left out.", "The remaining notes are on the crystal's structure and ground state.", "The ground state's two gaps alone don't show whether spin–orbit coupling has inverted the bands.", "r²SCAN+rVV10 puts Cu's and Ag's filled d levels too high, so such a compound's gap is typically 0.6 to 1.1 eV too narrow, and can close.", "With spin–orbit coupling a gap in r²SCAN+rVV10 is usually too narrow, unless the bands are inverted, so it needn't be nearer the real one than the gap without."], "caution": "Some of these results are doubtful; see the notes after them.", "values": {"host_band_gap_eV": 0.8, "stable_charges": [0, -1], "transition_levels": [{"charges": "0/-1", "above_valence_band_eV": 0.04, "below_conduction_band_eV": 0.76, "kind": "shallow acceptor"}], "formation_energy_with_fermi_level_at_valence_band_top_eV": {"0": 0.92, "-1": 0.96}, "formation_energy_with_fermi_level_in_mid_gap_eV": 0.56, "growth_for_these_energies": {"favours_the_defect": "most", "chemical_potentials_from_elements_at_0_K_eV": {"Mg": -1.7, "In": -0.48}, "in_equilibrium_with": ["the phases into which the crystal would decompose, in its place", "solid Cu₂P from Alexandria", "solid InP from the Materials Project", "solid InTe (structure by analogy)", "solid CuIn₅Te₈ from the Materials Project", "solid MgIn₂Te₄ from the Materials Project"]}}, "structure": {"cell": {"a": 4.262, "c": 12.137}, "sites": [["Cu", "1a", 0, 0, 0], ["In", "1d", 0, 0, 0.5], ["In", "2f", 0.5, 0.5, 0.2639], ["P", "2g", 0, 0.5, 0.3817], ["Te", "2g", 0, 0.5, 0.8845]], "relaxed_in": "r²SCAN+rVV10", "starting_structure": "a calculated one, made by putting other elements into a structure from the Materials Project or the Crystallography Open Database and relaxing it with the learned potential PET-OMat"}, "ground_state": {"method": "r²SCAN+rVV10", "program": "our DFT code", "energy_above_hull_meV_per_atom": 12, "magnetic_order": "none"}, "notes_on_the_results": {"notes": ["Charges from +1 to −1 were calculated, in a supercell of 48 atoms whose images lie 9.5 Å apart. There, at one mean-value k-point, away from Γ, VASP relaxed nine defect structures with PBEsol, and then, with r²SCAN+rVV10, the best at each charge that the defect held. A relaxation stops, often at its first step in the second functional, once it is predicted to gain under 4 meV more in the first or 8 meV in the second, and that gain is counted. One that runs out of steps may have up to 50 meV left. The size correction (after Kumagai and Oba) uses a static permittivity of 12.0 to 12.2 by axis, from our DFT code's perturbation theory with r²SCAN. That functional gives this crystal a direct gap of only 0.32 eV, so the permittivity is a rough one, from a coarse k-mesh that avoids the points of high symmetry. Of two sites it is on the one that is lowest at a charge of −1, by 0.05 eV in PBEsol. Its other charges were started only there, and on another site its levels may differ.", "Aligned by the mean electrostatic potential, HSE06's valence-band top lies 0.38 eV below r²SCAN+rVV10's, and its conduction-band bottom 0.11 eV above r²SCAN+rVV10's, whose gap is 0.31 eV with the supercell's settings. These values leave out spin–orbit coupling, which narrows the ground state's gap by 0.12 eV. Unless it is said below, a deep level stays put while those edges move, so its depth changes by that edge's shift.", "The level (0/−1) is shallow: no deeper state of its hole was found by a search that began in PBEsol, and a hydrogen-like model with a calculated band mass of 0.46 free-electron masses binds it by roughly 0.043 eV.", "At a charge of −1, it has 4 P at 2.52 Å, where In had 4 P at 2.57 Å.", "These energies put the crystal 12 meV per atom above its competing phases of other formulas, which is within the functional's error, so it is taken as level with them, which narrows the chemical potentials' range or fixes them."]}, "run_times": {"this_property": ["Our DFT code, r²SCAN single point, 2 runs (8 atoms): 10 s (50 k-points) and 14 s (243 k-points) on 4 vCPUs (AMD EPYC).", "Our DFT code, r²SCAN single point with band energies, 4 runs (8 atoms): from 10 s (147 k-points, bands at 4 k-points) to 25 s (100 k-points, bands at 78 k-points) on 4 vCPUs (AMD EPYC), summing to 58 s.", "Our DFT code, HSE06 single point with band energies (8 atoms, 147 k-points, bands at 3 k-points): 2.2 min on 16 vCPUs (AMD EPYC).", "Our DFT code, HSE06 single point (8 atoms, 147 k-points): 69 s on 16 vCPUs (AMD EPYC).", "Our DFT code, r²SCAN DFPT permittivity and Born charges with their ground state (8 atoms, 36 k-points): 4.1 min on 4 vCPUs (AMD EPYC).", "Our DFT code, r²SCAN DFPT Γ-point phonons with their ground state (8 atoms, 36 k-points): 12 min on 4 vCPUs (AMD EPYC).", "pydefect, finite-size charge corrections, 8 runs: 2 to 3 s each on 4 vCPUs (AMD EPYC), summing to 21 s.", "Its runs, timed or not, include those on the perfect crystal, and any on an element, but not those behind its hull of competing phases."]}}